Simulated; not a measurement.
{"material": "rutile TiO₂ with 1 La for Ti and 1 Sb for Ti in 16 formula units, in the lowest arrangement found, stress-free", "wanted": "its permittivity, soft modes and gap, as a capacitor's dielectric", "series": ["rutile TiO₂ with 1 M for Ti and 1 Sb for Ti in 16 formula units, in the lowest arrangement found, stress-free: M changes", "rutile TiO₂ with 1 La for Ti in 16 formula units, made neutral, in the lowest arrangement found, stress-free: what makes it neutral changes", "rutile TiO₂ with 1 La for Ti and 1 M for Ti in 16 formula units, in the lowest arrangement found, stress-free: M changes", "rutile TiO₂ with n times 1 La for Ti and 1 Sb for Ti, in the lowest arrangement found, stress-free: the share changes"], "method": "Plane-wave PAW DFT in VASP 6.6.1 (a patched build, r10), at 0 K and without spin, in a neutral periodic cell, Ti₁₄LaSbO₃₂. It has a cutoff of 600 eV, mostly the GW potentials, a correction for Pulay stress, and 8 k-points, moved a quarter of a step off Γ. The learned potential PET-MAD relaxed all 6 distinct arrangements of the added and missing atoms. It then searched for distortions from 190 shaken starts, and PBEsol relaxed its lowest 6 minima and went on from the lowest. The arrangements had two searches, of which the second and longer favoured symmetric ones, and replaced the first only if PBEsol put it 3 meV per formula unit lower. As the cell repeats, its added Sb and La atoms form endless rows of sites under 4.7 Å apart. Each functional relaxed the atoms and the lattice itself, and went on downhill wherever a vibration at Γ was unstable, alone or with a strain, whose stiffness was taken from the learned potential. So only distortions with this cell's period were tried. Force constants are by central differences: along all 141 directions in PBEsol, and along the soft and polar ones (20 in r²SCAN+rVV10 and 26 in the LDA) in the others, with PBEsol's between the rest. Optical permittivities and Born charges are by perturbation theory, which VASP doesn't have for meta-GGAs. So each permittivity that is labelled r²SCAN+rVV10 has that functional's structure and forces, but PBEsol's optical part and Born charges on that structure. For fields of 1 MV/cm, the atoms are relaxed at fixed strain under the field's forces on their zero-field Born charges, with the symmetry that the field leaves. Gaps are on a finer mesh through Γ. A hybrid's is for the r²SCAN+rVV10 structure, as PBEsol's gap there plus the hybrid's change from it on a coarse mesh. The dielectric-dependent hybrid is PBE0 with its share of exact exchange set to 1 over PBEsol's mean optical permittivity there.", "definitions": "Permittivities are relative and at fixed strain, for one domain with classical ions at 0 K, and have no part from moving walls, hopping defects or carriers. a, b and c are the conventional axes of the ideal rutile structure, as this cell deforms them. Where it shears them, values along a, b and c are along the three perpendicular directions that lie nearest to them. A mean is a third of the trace. A numerical range is for every force constant being 0.1 eV/Å² stiffer or softer, and a permittivity is given as over a value where a direction that carries a dipole is too flat to resolve. The permittivity between two fields is the change in electric displacement over the change in field, each applied to the relaxed cell. An axis's soft mode is the lowest transverse vibration that gives at least a tenth of the ions' permittivity along it, or else the one that gives most. Where several give about a tenth, a slight change in the forces can change which that is. A negative frequency is an imaginary one. A polar distortion is one that allows a polarisation which the ions on their ideal sites wouldn't, and may be only a dopant's off-centring. Shifts are from the nearest ideal sites, less the anions' mean shift. Their polarisation has no part from the electrons, and includes that of the atoms that move around a dopant or vacancy, which isn't ferroelectricity. Space groups hold within 0.012 Å, and coordinations are Hoppe's effective ones. A cell's framework is the bonds of the cations on Ti's sites, up to 1.3 times each one's mean length. The cell counts as its phase while it keeps most of the ideal framework's bonds, gains few others, and keeps roughly its shape, so it may be tilted, distorted, or rebuilt around a dopant.", "known_errors": ["Against measurements, where the first method is judged by marks that were set beforehand. In these checks alone, a cell with any polar distortion counts as having a 1/ε of 0, since none of the measured crystals is ferroelectric.", "1/ε of rutile, anatase, SnO₂ and GeO₂ at room temperature, in r²SCAN+rVV10, PBEsol and the LDA: 7 values are off by a mean 27%, 31% and 21%, or with signs −23%, −31% and −19% (mark 20%). That misses.", "1/ε of rutile, titanates and BaZrO₃ under 50 K, in r²SCAN+rVV10, PBEsol and the LDA: 6 values are off by a mean 32%, 49% and 31%, or with signs −27%, −49% and −2.7% (mark 20%). That misses.", "1/ε between undoped oxides or their axes, in r²SCAN+rVV10, PBEsol and the LDA: 20 changes are off by 23%, 24% and 26% of their mean size (mark 50%); the sign is right in 20, 20 and 20 of 20 (mark 80%). That passes. Scored again afterwards, with each polar cell's own permittivity: 20 changes are off by 24%, 26% and 26% of their mean size; the sign is right in 20, 19 and 20 of 20.", "1/ε with doping or alloying, in rutile, perovskites and MgO, where Al in rutile has only a sign, in r²SCAN+rVV10, PBEsol and the LDA: 7 changes are off by 132%, 122% and 136% of their mean size (mark 50%); the sign is right in 8, 5 and 7 of 10 (mark 80%). That misses. Scored again afterwards, with each polar cell's own permittivity: 7 changes are off by 62%, 72% and 63% of their mean size; the sign is right in 8, 6 and 7 of 10.", "SrTiO₃'s permittivity between ±1 MV/cm at room temperature, from a fit that is probably extrapolated, and which of two directions in rutile a field lowers more, in r²SCAN+rVV10, PBEsol and the LDA: 1 value is off by 39%, 54% and 17%, or with signs 39%, 54% and 17% (mark 30%); the sign is right in 1, 1 and 1 of 1 (mark 100%). That misses.", "Undoped oxides' soft modes at room temperature, in r²SCAN+rVV10, PBEsol and the LDA: 11 values are off by a mean 17%, 27% and 15%, or with signs −14%, −27% and −9% (mark 15%). That misses.", "Undoped oxides' lattice constants at room temperature, in r²SCAN+rVV10, PBEsol and the LDA: 12 values are off by a mean 0.2%, 0.3% and 1.2%, or with signs −0.2%, −0.3% and −1.2% (mark 0.5%). That passes.", "Undoped oxides' optical permittivity, which for the first method is PBEsol's on its structure, in r²SCAN+rVV10, PBEsol and the LDA: 7 values are off by a mean 15%, 16% and 15%, or with signs 15%, 16% and 15% (mark 10%). That misses.", "Undoped oxides' gaps, mostly optical ones, in HSE06, the dielectric-dependent hybrid, r²SCAN+rVV10, PBEsol and the LDA: 18 values are off by a mean 8%, 6%, 29%, 42% and 40%, or with signs −2.6%, 3.0%, −29%, −42% and −40% (mark 10%); 11 changes are off by 38%, 20%, 38%, 48% and 43% of their mean size (mark 50%); the sign is right in 10, 11, 10, 9 and 10 of 11 (mark 80%). That passes.", "Undoped rutile TiO₂ is much too soft here. Its permittivity in r²SCAN+rVV10 is about 270 along a and 440 along c, against a measured 90 and 167 at room temperature, and 115 and 251 at 4 K (Samara and Peercy). So it probably turns polar too readily with strain or dopants. In PBEsol even the stress-free crystal distorts, by its vibration at (½, ½, ¼), which the real one doesn't.", "A ferroelectric cell's permittivity is that of one frozen domain. So a dopant or strain that makes it more polar can lower it here, and yet raise it at room temperature, by bringing the Curie point nearer. No such permittivity has a check against measurements.", "A finer k-mesh moved a soft mode's force constant by up to 0.1 eV/Å² in rutile, anatase and SrTiO₃, which is about 3% of a permittivity of 100, and 30% of one of 1,000. Equivalent axes can differ by as much. Four cases were repeated whole on finer meshes, which moved their gaps by under 1%.", "In the first 63 repeats in Quantum ESPRESSO, with other potentials, PBEsol's 1/ε differed by a median 3%. Soft crystals differed more: KTaO₃'s permittivity was about 330 here and 2,500 there, and BaO's 109 and 75.", "A doped cell is one arrangement, and not an average over them. So the arrangement, and the cell's shape, can decide the sign of a change, and of a trend with the share.", "The learned potential slightly favours polar forms. Of the first 135 cells that were searched again from another seed, two ended lower, by 1 and 4 meV per formula unit. "], "doubts": ["Some of these results are doubtful; see the notes after them."], "static_permittivity_along_a_b_c": {"r²SCAN+rVV10": [100, 96.5, 146], "PBEsol": [103, 95.8, 141], "LDA": [111, 106, 415]}, "mean_static_permittivity": {"r²SCAN+rVV10": 114, "PBEsol": 114, "LDA": 211}, "principal_static_permittivities": {"r²SCAN+rVV10": [75.1, 118, 150], "PBEsol": [79.8, 114, 146], "LDA": [76.6, 135, 421]}, "optical_permittivity_along_a_b_c": {"PBEsol on the r²SCAN+rVV10 structure": [6.68, 6.64, 7.67], "PBEsol": [6.59, 6.54, 7.59], "LDA": [6.82, 6.79, 7.86]}, "along c (the most polarisable axis in PBEsol)": {"static_permittivity's_numerical_range": {"r²SCAN+rVV10": [134, 169], "PBEsol": [132, 154], "LDA": [315, 690]}, "permittivity_between_fields_of_±1_MV_per_cm": {"r²SCAN+rVV10": 225, "PBEsol": 248, "LDA": 210}, "polarisation_gained_in_each_field_uC_per_cm2": {"r²SCAN+rVV10": [10.29, 29.36], "PBEsol": [11.2, 32.61], "LDA": [13.42, 23.54]}, "energy_stored_in_each_field_J_per_cm3": {"r²SCAN+rVV10": [4.9, 4.96], "PBEsol": [5.44, 5.76], "LDA": [5.57, 5.69]}}, "soft_mode_along_a_b_c_per_cm": {"r²SCAN+rVV10": [70, 70, 40], "PBEsol": [68, 68, 56], "LDA": [58, 58, 36]}, "its_share_of_the_ions'_permittivity": {"r²SCAN+rVV10": [0.13, 0.12, 0.2], "PBEsol": [0.19, 0.09, 0.16], "LDA": [0.14, 0.16, 0.7]}, "the_cell's_lowest_and_highest_optical_vibration_per_cm": {"PBEsol": [56, 806]}, "gap_eV": {"r²SCAN+rVV10": 2.25, "PBEsol": 1.88, "LDA": 1.83, "HSE06": 3.48, "dielectric-dependent hybrid": 3.21}, "dielectric-dependent_hybrid's_share_of_exact_exchange": 0.143, "space_group": {"r²SCAN+rVV10": "P1, with a polar distortion", "PBEsol": "P1, with a polar distortion", "LDA": "P1, with a polar distortion"}, "a_b_c_A": {"r²SCAN+rVV10": [4.632, 4.63, 3.029], "PBEsol": [4.641, 4.638, 3.022], "LDA": [4.594, 4.588, 2.997]}, "angles_deg": {"r²SCAN+rVV10": [90.0, 90.0, 90.4], "PBEsol": [90.1, 89.9, 90.6], "LDA": [90.0, 90.0, 90.3]}, "volume_per_formula_unit_A3": {"r²SCAN+rVV10": 32.48, "PBEsol": 32.53, "LDA": 31.58}, "mean_polar_shift_of_Ti_along_a_b_c_A": {"r²SCAN+rVV10": [-0.002, -0.058, 0.03], "PBEsol": [0.006, -0.067, 0.036], "LDA": [-0.005, -0.05, 0.015]}, "polarisation_of_the_ions'_shifts_by_formal_charges_uC_per_cm2": {"r²SCAN+rVV10": 13.8, "PBEsol": 15.6, "LDA": 12.2}, "what_explains_them_in_r²SCAN+rVV10": {"by_element": {"Ti": {"mean_bond_A": 1.95, "shortest_bond_A": 1.818, "coordination": 5.7, "largest_shift_A": 0.19, "mean_PBEsol_born_charge_along_a_b_c_e": [5.91, 5.85, 6.97]}, "Sb": {"mean_bond_A": 1.995, "shortest_bond_A": 1.984, "coordination": 6.0, "largest_shift_A": 0.05, "mean_PBEsol_born_charge_along_a_b_c_e": [5.56, 5.53, 5.84]}, "La": {"mean_bond_A": 2.313, "shortest_bond_A": 2.249, "coordination": 6.1, "largest_shift_A": 0.41, "mean_PBEsol_born_charge_along_a_b_c_e": [4.42, 4.44, 5.39]}, "O": {"largest_shift_A": 0.51, "mean_PBEsol_born_charge_along_a_b_c_e": [-2.9, -2.87, -3.4]}}, "framework's_bonds": {"ideal": 96, "lost": 0, "new": 2}, "valence_edge": {"over_the_mean_potential_at_the_oxygen_cores_eV": 122.74, "elements'_shares": {"O": 0.98}}, "conduction_edge": {"over_the_mean_potential_at_the_oxygen_cores_eV": 124.99, "elements'_shares": {"Ti": 0.88, "O": 0.09}}}, "changes": {"from": "rutile TiO₂, stress-free", "1000 over the mean static permittivity": {"r²SCAN+rVV10": 5.6, "PBEsol": 6.7, "LDA": 0.6, "methods_agree_on_the_sign": "yes"}, "the permittivity between fields of ±1 MV/cm along the most polarisable axis": {"r²SCAN+rVV10": -79.0, "PBEsol": -167.0, "LDA": -62.0, "methods_agree_on_the_sign": "yes"}, "the gap, in eV": {"r²SCAN+rVV10": 0.04, "PBEsol": 0.01, "LDA": -0.01, "HSE06": 0.08, "dielectric-dependent hybrid": 0.21, "methods_agree_on_the_sign": "too close to tell"}}, "r²SCAN+rVV10_structure": {"cell_A": [[4.617, 4.611, 6.059], [4.612, 4.614, -6.058], [-4.652, 4.648, -6.062]], "fractional_positions": {"Ti": "0.1124 0.3915 0.9892; 0.0026 0.0087 0.9790; 0.1158 0.8794 0.5064; 0.9828 0.5031 0.4877; 0.2400 0.2454 0.4882; 0.6326 0.3628 0.5046; 0.4814 0.9955 0.4950; 0.8646 0.1166 0.4996; 0.2642 0.7485 0.9996; 0.6304 0.8742 0.9889; 0.5164 0.4906 0.0127; 0.8688 0.6399 0.9787; 0.7694 0.2368 0.0170; 0.7403 0.7373 0.4953", "Sb": "0.3783 0.1311 0.9977", "La": "0.3440 0.5968 0.4998", "O": "0.0943 0.1049 0.5021; 0.2364 0.2947 0.6932; 0.4744 0.0167 0.7012; 0.0496 0.4826 0.3182; 0.0982 0.6020 0.9966; 0.2721 0.2174 0.3023; 0.1504 0.1623 0.9882; 0.3531 0.3500 0.0075; 0.6061 0.0965 0.0061; 0.0230 0.9803 0.7950; 0.2848 0.7246 0.8091; 0.1007 0.6773 0.5032; 0.3334 0.8658 0.5024; 0.5523 0.4627 0.8412; 0.2148 0.8033 0.1602; 0.4290 0.3495 0.5038; 0.6165 0.5825 0.5029; 0.7828 0.2268 0.8102; 0.4746 0.5351 0.1956; 0.6551 0.1456 0.5009; 0.8537 0.3455 0.5005; 0.7293 0.2727 0.2064; 0.9774 0.0319 0.1978; 0.7171 0.7726 0.6964; 0.9669 0.5240 0.7015; 0.5205 0.9680 0.3036; 0.4011 0.9124 0.9889; 0.7680 0.7218 0.3023; 0.6670 0.6491 0.0131; 0.8481 0.8527 0.9961; 0.9104 0.4054 0.0114; 0.8947 0.9053 0.5027"}}, "notes_on_the_results": {"doubts": ["The rutile cell is partly rebuilt, since its framework has 2 bonds that the ideal phase lacks.", "In the LDA a vibration that carries a dipole is so soft that the static permittivity along c (the most polarisable axis in PBEsol) is uncertain by more than 20%.", "The functionals differ more than twofold on the static permittivity along c (the most polarisable axis in PBEsol).", "In r²SCAN+rVV10, PBEsol and the LDA a field of 1 MV/cm seems to switch the cell to another polarisation or form, which may even lie slightly lower, so the permittivity between the fields includes that jump, and may not be reversible.", "In r²SCAN+rVV10, PBEsol and the LDA the cell is polar, so its permittivity may be a frozen ferroelectric's, and far from that at room temperature."]}, "run_times": ["a search with the learned potential PET-MAD, 3 runs (48 atoms): 192 to 380 s each on 16 vCPUs (AMD EPYC).", "a search with the learned potential PET-MAD, 3 runs (48 atoms): 255 to 643 s each on 32 vCPUs (AMD EPYC, Intel Xeon).", "PBEsol relaxation in VASP, 23 runs (48 atoms): 121 to 1,388 s each on 32 vCPUs (AMD EPYC, Intel Xeon).", "PBEsol forces on displaced atoms in VASP, 35 runs (48 atoms): 1,750 to 4,487 s each on 32 vCPUs (AMD EPYC, Intel Xeon).", "r²SCAN+rVV10 relaxation in VASP, 5 runs (48 atoms): 380 to 1,873 s each on 32 vCPUs (AMD EPYC, Intel Xeon).", "PBEsol permittivity and Born charges by perturbation theory in VASP, 3 runs (48 atoms): 4,627 to 6,056 s each on 32 vCPUs (AMD EPYC, Intel Xeon).", "r²SCAN+rVV10 forces on displaced atoms in VASP, 17 runs (48 atoms): 1,054 to 3,115 s each on 32 vCPUs (AMD EPYC, Intel Xeon).", "r²SCAN+rVV10 relaxation under constant forces in VASP, 9 runs (48 atoms): 1,526 to 3,416 s each on 32 vCPUs (AMD EPYC, Intel Xeon).", "r²SCAN+rVV10 levels on a fine mesh in VASP (48 atoms): 1,158 s on 32 vCPUs (AMD EPYC).", "PBEsol relaxation under constant forces in VASP, 7 runs (48 atoms): 449 to 1,353 s each on 32 vCPUs (AMD EPYC, Intel Xeon).", "PBEsol levels on a fine mesh in VASP, 4 runs (48 atoms): 765 to 1,172 s each on 32 vCPUs (AMD EPYC, Intel Xeon).", "LDA relaxation in VASP, 4 runs (48 atoms): 277 to 1,296 s each on 32 vCPUs (AMD EPYC, Intel Xeon).", "LDA forces on displaced atoms in VASP, 11 runs (48 atoms): 239 to 2,224 s each on 32 vCPUs (AMD EPYC, Intel Xeon).", "LDA permittivity and Born charges by perturbation theory in VASP (48 atoms): 5,161 s on 32 vCPUs (Intel Xeon).", "LDA relaxation under constant forces in VASP, 5 runs (48 atoms): 737 to 1,342 s each on 32 vCPUs (AMD EPYC, Intel Xeon).", "LDA levels on a fine mesh in VASP (48 atoms): 882 s on 32 vCPUs (AMD EPYC).", "HSE06 single point in VASP, 3 runs (48 atoms): 1,470 to 2,213 s each on 32 vCPUs (AMD EPYC, Intel Xeon).", "dielectric-dependent hybrid single point in VASP (48 atoms): 1,598 s on 32 vCPUs (AMD EPYC)."]}